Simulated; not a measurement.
{"formula": "Ni8Si2B", "space_group": "C2/m", "property": "orbital make-up of the electronic states", "method": {"name": "r²SCAN, with Löwdin's projections of the states", "program": "our DFT code", "known_error": "In our tests on 61 crystals, our DFT code and VASP agreed within 0.05 eV on a centre and 1 point on a share nine times in ten, but another choice of orbitals often changes a share by 10 to 60% of itself, and typically moves a centre by 0.1 eV, or by 0.3 for an early metal's d and 0.7 for a metal's p."}, "notes": ["Our DFT code projects the states on free atoms' orbitals, made orthogonal by Löwdin's method, and our own script averages over energy, so counts and shares are approximate.", "A shell's centre is the mean energy of the middle 80% of its filled states, over all its element's atoms, and its marks are the means around their 10% and 90% points. Its count includes its share of the bonds, so a formally empty shell has one too.", "Energies are from the Fermi level, and states are counted down to −12 eV, or −17 for Si 3p and B 2p. A shell may have gaps between its marks, so its centre is a mean and needn't be a level. Weight in a distant band can pull a mark far out, and the centre too.", "Densities of states are of both spins, and are converged to about 5%, except beside narrow peaks and in dips. Those at the Fermi level are averaged over about 0.1 eV, so beside a steep edge they take in its tail.", "The rest of the states lies in shells that aren't named, such as most elements' outer s, or in no orbital, as between the atoms. Most metals' empty p shells aren't projected on, so their neighbours' counts and shares take in part of that weight."], "structure": {"cell": {"a": 13.121, "b": 3.741, "c": 4.877, "beta": 109.76}, "sites": [["Ni", "4i", 0.1, 0, 0.4139], ["Ni", "4i", 0.145, 0, 0.9521], ["Ni", "4i", 0.2918, 0, 0.7147], ["Ni", "4i", 0.4857, 0, 0.228], ["Si", "4i", 0.3246, 0, 0.2924], ["B", "2a", 0, 0, 0]], "relaxed_in": "r²SCAN", "starting_structure": "a calculated one from the Alexandria database"}, "values": {"filled_shells": {"Ni 3d": {"electrons_per_atom": 8.9, "centre_eV": -2.08, "lower_mark_eV": -4.2, "upper_mark_eV": -0.6}, "Si 3p": {"electrons_per_atom": 3.1, "centre_eV": -4.91, "lower_mark_eV": -7.1, "upper_mark_eV": -2.0}, "B 2p": {"electrons_per_atom": 2.8, "centre_eV": -4.44, "lower_mark_eV": -6.4, "upper_mark_eV": -1.6}}, "states_at_the_fermi_level_per_eV_per_atom": 0.59, "mean_states_per_eV_per_atom_in_ranges_from_the_fermi_level": {"−1.5 to 0 eV": 1.68, "−0.3 to 0 eV": 0.77, "0 to 0.3 eV": 0.45, "0 to 1.5 eV": 0.33}, "shares_at_the_fermi_level_percent": {"Ni 3d": 80, "Si 3p": 7, "B 2p": 4, "the rest": 9}, "states_at_the_fermi_level_per_eV_per_atom_of_its_element": {"Ni 3d": 0.64, "Si 3p": 0.24, "B 2p": 0.24}}, "ground_state": {"method": "r²SCAN", "program": "our DFT code", "energy_above_hull_meV_per_atom": 65, "magnetic_order": "none"}, "notes_on_the_results": {"notes": ["Within 1.5 eV of the Fermi level the density of states, per eV and atom and averaged over about 0.1 eV, is highest (2.14) at −0.90 eV. Within 1.5 eV of the Fermi level it is lowest (0.27) at +0.80 eV."]}, "run_times": {"this_property": ["Our DFT code, r²SCAN single point with density of states (11 atoms, 800 k-points, 4,536-point k-mesh for the density of states): 83 s on 16 vCPUs (AMD EPYC)."]}}